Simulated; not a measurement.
{"formula": "Co2RhAl8", "space_group": "Immm", "property": "electric field gradients and quadrupole couplings", "method": {"name": "r²SCAN", "program": "dft", "known_error": "In our tests on 74 crystals, 83 quadrupole couplings of various elements lay typically 10% from the measured ones, and within 25% four times in five, though small ones can be far off."}, "notes": ["The gradients are for atoms at rest. Vzz is the tensor's principal value of largest size. A coupling is the size of eQVzz/h, for the isotope's tabulated quadrupole moment Q (Stone, IAEA, INDC(NDS)-0833, 2021). A site's number counts its element's sites in the structure's order.", "The remaining notes are on the crystal's structure and ground state.", "r²SCAN puts the magnetic metals Cr, Fe and Co too low in energy beside many of their compounds, so one that has been made can seem unstable, most of all where that element is among its competing phases."], "caution": "Some of these results are doubtful; see the notes after them.", "structure": {"cell": {"a": 3.907, "b": 6.737, "c": 11.528}, "sites": [["Co", "4i", 0, 0, 0.3114], ["Rh", "2a", 0, 0, 0], ["Al", "4h", 0, 0.1904, 0.5], ["Al", "4j", 0.5, 0, 0.1507], ["Al", "8l", 0, 0.2821, 0.163]], "relaxed_in": "r²SCAN", "starting_structure": "a calculated one from the Alexandria database"}, "values": {"sites": {"Co": {"Vzz_1e21_V_per_m2": 2.73, "asymmetry": 0.02, "isotope": "59Co", "quadrupole_coupling_size_MHz": 27.7, "highest_NQR_line_MHz": 5.93}, "Rh": {"Vzz_1e21_V_per_m2": -3.05, "asymmetry": 0.09}, "Al1": {"Vzz_1e21_V_per_m2": -2.28, "asymmetry": 0.8, "Vzz_axis": "along c", "isotope": "27Al", "quadrupole_coupling_size_MHz": 8.08, "highest_NQR_line_MHz": 2.21}, "Al2": {"Vzz_1e21_V_per_m2": 3.52, "asymmetry": 0.11, "Vzz_axis": "along b", "isotope": "27Al", "quadrupole_coupling_size_MHz": 12.5, "highest_NQR_line_MHz": 3.73}, "Al3": {"Vzz_1e21_V_per_m2": 1.24, "asymmetry": 0.63, "Vzz_axis": "at 89° to its shortest bond (to Co)", "isotope": "27Al", "quadrupole_coupling_size_MHz": 4.39, "highest_NQR_line_MHz": 1.23}}}, "ground_state": {"method": "r²SCAN", "program": "dft", "energy_above_hull_meV_per_atom": 87, "magnetic_order": "none"}, "notes_on_the_results": {"notes": ["By Löwdin's projections, Al1's p orbital along the axis of Vzz holds 0.83 electrons, and the two across it 0.72 each on average; Al2's p orbital along the axis of Vzz holds 0.58 electrons, and the two across it 0.77 each on average; Al3's p orbital along the axis of Vzz holds 0.70 electrons, and the two across it 0.77 each on average. These counts move charge from anions to cations, so they compare only between sites with like neighbours, and to about 0.03 electron. In our tests an imbalance of under 0.2 electron followed the gradient poorly.", "At Co and Rh, a coarser mesh of k-points may change the gradient by up to a quarter, or by 0.04 × 10²¹ V/m² where it is small."]}, "run_times": {"this_property": ["r²SCAN single point with electric field gradients (11 atoms, 1,296 k-points): 5 s on 16 vCPUs (AMD EPYC).", "r²SCAN single point with electric field gradients (11 atoms, 540 k-points): 24 s on 4 vCPUs (Intel Xeon).", "r²SCAN single point (11 atoms, 540 k-points): 30 s on 4 vCPUs (Intel Xeon).", "Together these used 4.9 vCPU-minutes."]}}